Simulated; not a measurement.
{"formula": "Y2Si2O7", "space_group": "P2_1/m", "property": "point defect", "of": {"defect": "interstitial H"}, "method": {"name": "HSE06 supercell at one k-point, with the atoms held where r²SCAN left them after a search in PBEsol, and corrected for its size", "program": "VASP 6.6.1, with our DFT code for the band gap and the permittivities, and pydefect 0.10.1 for the correction", "known_error": "Hydrogen's levels were 0.09 eV from measured ones on average in eight semiconductors, though in wide gaps it came out deep where a shallow state is also seen."}, "notes": ["Charges from +1 to −1 were calculated, in a supercell of 66 atoms whose images lie 9.5 Å apart. There, at one mean-value k-point, away from Γ, VASP relaxed eleven defect structures with PBEsol, and then, with r²SCAN, the best at each charge that the defect held. A relaxation stops, often at its first step in the second functional, once it is predicted to gain under 4 meV more in the first or 8 meV in the second, and that gain is counted. One that runs out of steps may have up to 50 meV left. The size correction (after Kumagai and Oba) uses a static permittivity of 8.8 to 10.1 by axis.", "Only its likeliest places were calculated, so a lower one may have been missed. Only the nearest neighbours are listed, so longer bonds may be left out.", "The remaining notes are on the crystal's structure and ground state.", "A real form can lie above another if it is made at high pressure or temperature. DFT can also misrank two forms, as r²SCAN puts rutile above anatase, and hcp Co above bcc.", "The gap in r²SCAN is typically 20 to 30% too narrow, by our tests."], "caution": "Some of these results are doubtful; see the notes after them.", "values": {"host_band_gap_eV": 7.07, "stable_charges": [1, -1], "transition_levels": [{"charges": "+1/-1", "above_valence_band_eV": 4.22, "below_conduction_band_eV": 2.85}]}, "structure": {"cell": {"a": 5.039, "b": 8.074, "c": 7.342, "beta": 108.82}, "sites": [["Y", "4f", 0.2296, 0.0079, 0.2521], ["Si", "2e", 0.1532, 0.25, 0.5732], ["Si", "2e", 0.7131, 0.25, 0.1326], ["O", "2e", 0.4279, 0.25, 0.1856], ["O", "2e", 0.9288, 0.25, 0.6872], ["O", "2e", 0.9897, 0.25, 0.3354], ["O", "4f", 0.2173, 0.5847, 0.9663], ["O", "4f", 0.3305, 0.0805, 0.5934]], "relaxed_in": "r²SCAN", "starting_structure": "a calculated one from the Materials Project"}, "ground_state": {"method": "r²SCAN", "program": "our DFT code", "energy_above_hull_meV_per_atom": 6, "magnetic_order": "none"}, "notes_on_the_results": {"notes": ["VASP then ran HSE06 on three of the defect's structures and on the perfect cell, with the atoms held. Those are the states that were stable in r²SCAN or might become so, and the hybrid hasn't tested any other charge. The valence-band top is the perfect cell's highest level, moved by r²SCAN's step from its k-point to the true top, and the gap of 7.1 eV is HSE06's by our DFT code.", "As the Fermi level rises through the gap, the defect's charge goes from +1 to −1. (+1/−1) lies 4.22 eV above the valence-band top and 2.85 eV below the conduction-band bottom. It takes more than one electron at once (negative U), and there the charge 0 lies 1.24 eV higher.", "Counting from the valence-band top, the study from r²SCAN's energies, in the same gap, has (+1/−1) at 4.12 eV.", "At a charge of +1, it has 1 O at 1.01 Å. At a charge of −1, it has 1 Si at 1.59 Å.", "HSE06 often makes so wide a gap too narrow, by a few tenths of an eV or, in the widest, by over 2 eV, so levels may lie further from one edge or both than is given, and one just inside the true gap may be missed.", "The remaining notes are on the crystal's structure and ground state.", "The crystal lies 6 meV per atom above another structure of this formula, a measured one (COD 2013549) in space group C2/m."]}, "run_times": {"this_property": ["Our DFT code, r²SCAN single point (22 atoms, 36 k-points): 6 s on 4 vCPUs (AMD EPYC 9R45).", "Our DFT code, HSE06 single point with band energies (22 atoms, 24 k-points, bands at 1 k-point): 43 s on 16 vCPUs (AMD EPYC).", "Our DFT code, r²SCAN single point with band energies (22 atoms, 72 k-points, bands at 4 k-points): 31 s on 4 vCPUs (Intel Xeon Platinum 8259CL).", "Our DFT code, r²SCAN DFPT Γ-point phonons, permittivity and Born charges with their ground state (22 atoms, 36 k-points, further k-points of its own for the field's response): 3.3 min on 4 vCPUs (Intel Xeon Platinum 8259CL).", "pydefect, finite-size charge corrections, 13 runs: 2 to 3 s each on 4 vCPUs (AMD EPYC), summing to 37 s.", "Its runs, timed or not, include those on the perfect crystal, and the semilocal search for the defect's structures."]}}